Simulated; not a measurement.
{"material": "Tl(0001) on TiO₂(110) (rutile structure)", "family": "metal films on oxides and halides", "design": {"metal": "Tl(0001)", "substrate": "TiO2(110)"}, "interface": "Tl(0001) on TiO₂(110) (rutile structure)", "metal_structure": "hcp", "model": "A clean film on a clean face, at 0 K. It is strained to a common cell with at least six of its atoms to a layer, and never to a smaller one or a multiple of that, even where the two lattices match, so it usually meets the face at many different sites. The work of adhesion is the work to part them, or twice the metal's surface energy if that is less. The contact angle follows from it by the Young–Dupré equation.", "method": "r²SCAN+rVV10 with PAW, in the DFT code. The film was then moved to slabs of six and of seven layers, relaxed beforehand in the face's smallest cell. The work to part is the mean on those two, and the DFT structure and the distances are on seven layers. The ceramic's surface energy is the mean for slabs of six and of seven layers, which give 0.87 and 0.96 J/m², by r²SCAN+rVV10, with its own PAW datasets and a smooth cutoff centred on 540 eV. Those two had every atom free, 0.05 eV of smearing and a dipole correction. Each material's crystal, the ceramic's surface energy, the metal's and an insulator's band edges were calculated once beforehand, and aren't among this design's timed runs. The crystals and edges are from the DFT code, and a surface energy whose method isn't given above is from the DFT code.", "check_against_measurements": {"summary": "The work of adhesion was compared with published wetting, mostly read at second hand (Harding 1970, Ogino 1973, Li 1992, Gladkikh 2015, and others). Nearly all is of liquid drops, whose works were divided by 0.78, the median ratio of the liquids' measured tensions to the calculated surface energies. On 46 pairs, changes were 0.73 J/m² off, against 0.84 for predicting none, but changes of substrate alone were no better than predicting none, and Fe, Co and Ni on silica came out about 1 J/m² too low. So the least change is supported only for a change of metal. A single contact angle, fitted to all pairs, does better, at 0.60. Pairs that reacted in the laboratory were left out, though some are allowed here, such as Ti on MgO. The angle was not scored, and the height and the barrier are unchecked. Three pairs that were found later, on Y₂O₃ and BaTiO₃, were missed by 0.4 to 0.6 J/m², and leave those figures nearly as they are. Only 16 of the listed crystals were compared, so the rest are unchecked, as are films of Sb, Bi and compounds.", "properties": {"work of adhesion": {"bar": "missed, with an error in a change of 0.73 J/m² where at most 0.45 was allowed, and 73% of signs right where 80% were needed", "least_change_taken_as_resolved": "0.8 J/m²"}}, "failed": {"a work of adhesion's change between two substrates": "an error in a change of 0.68 J/m², against a bar of 0.45 and 0.60 for predicting no change"}}, "warnings": ["There is no Hubbard U, and no spin unless the metal is a magnet, so electrons that pass to the oxide's cations are poorly described."], "caution": "Some of these results are doubtful; see the notes after them.", "work_of_adhesion_J_per_m2": 0.62, "work_to_part_J_per_m2": 0.62, "work_to_part_before_sides_relax_J_per_m2": null, "work_to_part_by_PET_MAD_J_per_m2": null, "given_back_as_sides_relax_J_per_m2": null, "contact_angle_degrees": 71, "metal_surface_energy_J_per_m2": 0.47, "ceramic_surface_energy_mean_of_both_faces_J_per_m2": 0.91, "first_layer_above_highest_ceramic_atom_angstrom": 2.2, "first_layer_to_nearest_ceramic_atom": {"Tl–O": {"least_angstrom": 2.47, "mean_angstrom": 2.83, "film_atoms": 7, "film_atoms_near_the_least": 5, "near_means_within_angstrom": 0.35}, "Tl–Ti": {"least_angstrom": 3.64, "mean_angstrom": 3.8, "film_atoms": 7, "film_atoms_near_the_least": 7, "near_means_within_angstrom": 0.35}}, "in_the_top_angstrom_of_a_cell_of_the_bare_face": "1 O", "area_angstrom2": 76.5, "film_principal_strains": [0.0616, -0.0231], "angle_as_laid_between_film_shortest_in_plane_bond_and_face_shortest_repeat_degrees": 32.1, "k_mesh": [5, 2, 1], "electron_barrier_with_HSE06_edges_eV": null, "ceramic_HSE06_gap_on_its_mesh_eV": 3.39, "barrier_range_over_the_middle_atoms_eV": null, "barrier_definition": "The bulk's HSE06 conduction edge, lined up on the electrostatic potential at the slab's middle atoms, less the slab's r²SCAN+rVV10 Fermi level. The range is the span of those atoms' line-ups. That span is between single sites of a thin, relaxed slab, and isn't the mean's error. In 173 test designs the innermost atoms alone moved the mean by at most about 0.25 eV.", "bulk_HSE06_and_r2SCAN_edges_seconds_on_16_CPUs": 7, "structure_relaxed_by_PET_MAD": {"cell_angstrom": [[0.0, -5.904, 0.0], [12.964, -2.952, 0.0], [0.0, 0.0, 30.671]], "elements": ["O", "O", "O", "O", "Ti", "Ti", "Ti", "Ti", "Ti", "Ti", "Ti", "Ti", "O", "O", "O", "O", "O", "O", "O", "O", "O", "O", "O", "O", "O", "O", "O", "O", "Ti", "Ti", "Ti", "Ti", "Ti", "Ti", "Ti", "Ti", "O", "O", "O", "O", "O", "O", "O", "O", "O", "O", "O", "O", "O", "O", "O", "O", "Ti", "Ti", "Ti", "Ti", "Ti", "Ti", "Ti", "Ti", "O", "O", "O", "O", "O", "O", "O", "O", "O", "O", "O", "O", "Tl", "Tl", "Tl", "Tl", "Tl", "Tl", "Tl", "Tl", "Tl", "Tl", "Tl", "Tl", "Tl", "Tl", "Tl", "Tl", "Tl", "Tl", "Tl", "Tl", "Tl", "Tl", "Tl", "Tl", "Tl", "Tl", "Tl", "Tl"], "positions_angstrom": [[3.242, -5.894, 5.5], [3.242, -2.942, 5.5], [9.724, -5.894, 5.5], [9.724, -2.942, 5.5], [6.484, -5.902, 6.844], [6.484, -2.95, 6.844], [0.002, -2.95, 6.844], [0.002, -5.902, 6.844], [3.243, -4.412, 6.58], [3.243, -1.46, 6.58], [9.725, -4.412, 6.58], [9.725, -7.364, 6.58], [1.203, -4.42, 6.556], [1.203, -1.468, 6.556], [7.685, -4.42, 6.556], [7.685, -7.372, 6.556], [5.283, -4.42, 6.554], [5.283, -1.468, 6.554], [11.765, -4.42, 6.554], [11.765, -7.371, 6.554], [3.243, -5.902, 8.021], [3.243, -2.95, 8.021], [9.724, -5.902, 8.021], [9.724, -2.95, 8.021], [6.482, -5.902, 8.69], [6.482, -2.95, 8.69], [0.0, -2.95, 8.69], [0.0, -5.902, 8.69], [3.241, -5.904, 9.963], [3.241, -2.952, 9.963], [9.723, -5.904, 9.963], [9.723, -2.952, 9.963], [6.482, -4.428, 9.963], [6.482, -1.476, 9.963], [0.0, -1.476, 9.963], [0.0, -4.428, 9.963], [4.509, -4.428, 9.963], [4.509, -1.476, 9.963], [10.991, -4.428, 9.963], [10.991, -7.38, 9.963], [1.972, -4.428, 9.963], [1.972, -1.476, 9.963], [8.454, -4.428, 9.963], [8.454, -7.38, 9.963], [6.483, -5.902, 11.275], [6.477, -2.95, 11.283], [0.006, -2.95, 11.283], [0.001, -5.902, 11.275], [3.24, -5.904, 12.016], [3.24, -2.968, 11.997], [9.719, -5.912, 12.0], [9.724, -2.96, 12.0], [6.496, -5.889, 13.096], [6.468, -2.937, 13.109], [0.011, -2.936, 13.11], [-0.013, -5.888, 13.095], [3.24, -4.319, 13.308], [3.24, -1.36, 13.39], [9.722, -4.326, 13.342], [9.721, -7.278, 13.341], [1.219, -4.424, 13.439], [1.215, -1.457, 13.44], [7.698, -4.417, 13.432], [7.699, -7.369, 13.431], [5.262, -4.424, 13.44], [5.265, -1.458, 13.439], [11.745, -4.417, 13.429], [11.746, -7.37, 13.432], [3.242, -5.888, 14.59], [3.239, -2.93, 14.538], [9.73, -5.887, 14.547], [9.716, -2.935, 14.549], [10.748, -8.634, 16.77], [8.799, -11.588, 16.799], [7.001, -8.629, 16.844], [14.486, -8.638, 16.642], [12.564, -11.584, 16.858], [18.032, -14.536, 16.65], [16.273, -11.594, 16.945], [10.717, -11.172, 19.657], [8.873, -8.224, 19.657], [6.993, -11.144, 19.708], [14.388, -11.156, 19.7], [12.592, -14.097, 19.705], [18.167, -11.151, 19.705], [16.275, -14.15, 19.64], [10.723, -8.885, 22.413], [8.871, -11.837, 22.413], [7.019, -8.885, 22.413], [14.427, -8.885, 22.413], [12.575, -11.837, 22.413], [18.131, -14.789, 22.413], [16.279, -11.837, 22.413], [10.723, -10.853, 25.171], [8.871, -7.901, 25.171], [7.019, -10.853, 25.171], [14.427, -10.853, 25.171], [12.575, -13.805, 25.171], [18.131, -10.853, 25.171], [16.279, -13.805, 25.171]]}, "structure_relaxed_by_DFT": {"cell_angstrom": [[0.0, -5.904, 0.0], [12.964, -2.952, 0.0], [0.0, 0.0, 43.47]], "elements": ["O", "O", "O", "O", "Ti", "Ti", "Ti", "Ti", "Ti", "Ti", "Ti", "Ti", "O", "O", "O", "O", "O", "O", "O", "O", "O", "O", "O", "O", "O", "O", "O", "O", "Ti", "Ti", "Ti", "Ti", "Ti", "Ti", "Ti", "Ti", "O", "O", "O", "O", "O", "O", "O", "O", "O", "O", "O", "O", "O", "O", "O", "O", "Ti", "Ti", "Ti", "Ti", "Ti", "Ti", "Ti", "Ti", "O", "O", "O", "O", "O", "O", "O", "O", "O", "O", "O", "O", "O", "O", "O", "O", "Ti", "Ti", "Ti", "Ti", "Ti", "Ti", "Ti", "Ti", "O", "O", "O", "O", "O", "O", "O", "O", "O", "O", "O", "O", "O", "O", "O", "O", "Ti", "Ti", "Ti", "Ti", "Ti", "Ti", "Ti", "Ti", "O", "O", "O", "O", "O", "O", "O", "O", "O", "O", "O", "O", "O", "O", "O", "O", "Ti", "Ti", "Ti", "Ti", "Ti", "Ti", "Ti", "Ti", "O", "O", "O", "O", "O", "O", "O", "O", "O", "O", "O", "O", "O", "O", "O", "O", "Ti", "Ti", "Ti", "Ti", "Ti", "Ti", "Ti", "Ti", "O", "O", "O", "O", "O", "O", "O", "O", "O", "O", "O", "O", "Tl", "Tl", "Tl", "Tl", "Tl", "Tl", "Tl", "Tl", "Tl", "Tl", "Tl", "Tl", "Tl", "Tl", "Tl", "Tl", "Tl", "Tl", "Tl", "Tl", "Tl", "Tl", "Tl", "Tl", "Tl", "Tl", "Tl", "Tl"], "positions_angstrom": [[3.279, -5.851, 5.536], [3.279, -2.899, 5.536], [-3.202, -2.899, 5.537], [-3.202, 0.052, 5.537], [6.52, -5.851, 7.027], [6.52, -2.9, 7.027], [0.038, -2.9, 7.027], [0.038, 0.052, 7.027], [3.279, -4.375, 6.6], [3.279, -1.423, 6.6], [-3.202, -1.423, 6.601], [-3.203, 1.529, 6.601], [1.259, -4.376, 6.688], [1.259, -1.424, 6.688], [-5.223, -1.424, 6.688], [-5.223, 1.528, 6.688], [5.301, -4.376, 6.687], [5.301, -1.424, 6.687], [-1.181, -1.424, 6.688], [-1.181, 1.528, 6.688], [3.279, -5.852, 8.084], [3.279, -2.9, 8.084], [-3.202, -2.9, 8.085], [-3.202, 0.051, 8.085], [6.517, -5.854, 21.84], [6.516, -2.902, 21.84], [0.036, -2.902, 21.84], [0.036, 0.05, 21.841], [3.276, -5.854, 23.16], [3.276, -2.903, 23.161], [-3.206, -2.903, 23.164], [-3.206, 0.049, 23.164], [6.517, -4.377, 23.004], [6.517, -1.427, 23.004], [0.035, -1.427, 23.005], [0.035, 1.527, 23.005], [4.564, -4.377, 23.135], [4.564, -1.424, 23.135], [-1.917, -1.426, 23.134], [-1.917, 1.528, 23.135], [1.988, -4.377, 23.135], [1.988, -1.425, 23.134], [-4.494, -1.424, 23.134], [-4.494, 1.526, 23.134], [6.519, -5.855, 24.399], [6.514, -2.903, 24.404], [0.038, -2.903, 24.406], [0.033, 0.048, 24.4], [3.275, -5.852, 25.112], [3.275, -2.9, 25.108], [-3.212, -2.9, 25.108], [-3.202, 0.052, 25.108], [6.528, -5.858, 26.184], [6.505, -2.905, 26.192], [0.043, -2.906, 26.195], [0.024, 0.046, 26.185], [3.275, -4.408, 26.481], [3.274, -1.454, 26.472], [-3.208, -1.451, 26.479], [-3.206, 1.501, 26.479], [1.258, -4.39, 26.551], [1.258, -1.426, 26.548], [-5.225, -1.431, 26.544], [-5.225, 1.52, 26.544], [5.292, -4.389, 26.549], [5.292, -1.426, 26.546], [-1.189, -1.431, 26.546], [-1.19, 1.52, 26.546], [3.277, -5.863, 27.663], [3.275, -2.91, 27.633], [-3.193, -2.91, 27.642], [-3.224, 0.042, 27.644], [9.76, -5.853, 18.603], [9.759, -2.901, 18.603], [3.277, -2.901, 18.604], [3.277, 0.05, 18.604], [6.519, -5.855, 19.79], [6.518, -2.903, 19.79], [0.037, -2.903, 19.79], [0.036, 0.048, 19.791], [9.759, -4.398, 19.866], [9.759, -1.447, 19.866], [3.277, -1.446, 19.864], [3.277, 1.506, 19.864], [7.776, -4.377, 19.871], [7.776, -1.426, 19.871], [1.295, -1.426, 19.872], [1.295, 1.526, 19.872], [5.26, -4.378, 19.871], [5.26, -1.426, 19.871], [-1.222, -1.426, 19.871], [-1.222, 1.526, 19.871], [9.758, -5.852, 21.158], [9.76, -2.9, 21.158], [3.277, -2.9, 21.159], [3.277, 0.052, 21.159], [13.001, -5.853, 15.34], [13.001, -2.901, 15.34], [6.519, -2.901, 15.34], [6.519, 0.051, 15.34], [9.76, -5.853, 16.558], [9.76, -2.902, 16.558], [3.278, -2.902, 16.556], [3.278, 0.05, 16.556], [13.0, -4.377, 16.609], [13.001, -1.426, 16.609], [6.519, -1.425, 16.609], [6.519, 1.526, 16.609], [11.037, -4.376, 16.616], [11.037, -1.424, 16.616], [4.555, -1.424, 16.616], [4.555, 1.527, 16.616], [8.482, -4.376, 16.616], [8.482, -1.424, 16.615], [2.001, -1.424, 16.616], [2.001, 1.527, 16.616], [13.001, -5.853, 17.882], [13.001, -2.901, 17.882], [6.518, -2.901, 17.881], [6.519, 0.051, 17.881], [16.242, -5.853, 12.083], [16.242, -2.901, 12.083], [9.76, -2.901, 12.083], [9.761, 0.051, 12.083], [13.001, -5.853, 13.424], [13.001, -2.902, 13.423], [6.52, -2.902, 13.423], [6.519, 0.05, 13.423], [16.242, -4.383, 13.282], [16.242, -1.431, 13.282], [9.76, -1.431, 13.283], [9.76, 1.521, 13.283], [14.26, -4.377, 13.353], [14.26, -1.425, 13.353], [7.778, -1.425, 13.353], [7.778, 1.527, 13.353], [11.743, -4.377, 13.353], [11.743, -1.425, 13.353], [5.261, -1.425, 13.353], [5.261, 1.527, 13.353], [16.242, -5.851, 14.638], [16.242, -2.9, 14.638], [9.76, -2.9, 14.638], [9.76, 0.052, 14.638], [19.484, -5.852, 8.819], [19.484, -2.9, 8.819], [13.002, -2.9, 8.819], [13.002, 0.052, 8.819], [16.242, -5.853, 9.916], [16.242, -2.901, 9.916], [9.76, -2.901, 9.917], [9.76, 0.051, 9.917], [19.483, -4.377, 10.206], [19.483, -1.425, 10.206], [13.001, -1.425, 10.206], [13.001, 1.527, 10.206], [17.53, -4.376, 10.075], [17.53, -1.425, 10.075], [11.048, -1.425, 10.076], [11.048, 1.527, 10.076], [14.956, -4.376, 10.075], [14.956, -1.425, 10.075], [8.474, -1.425, 10.075], [8.474, 1.527, 10.075], [19.484, -5.852, 11.378], [19.483, -2.901, 11.378], [13.002, -2.901, 11.378], [13.002, 0.051, 11.378], [10.768, -8.819, 29.939], [8.839, -11.764, 29.97], [7.122, -8.816, 29.781], [14.482, -8.816, 29.712], [12.516, -11.771, 29.81], [18.073, -14.724, 29.695], [16.292, -11.759, 30.102], [10.742, -11.128, 32.607], [8.835, -8.176, 32.598], [6.936, -11.069, 32.609], [14.327, -11.07, 32.608], [12.616, -14.034, 32.62], [18.216, -11.07, 32.617], [16.269, -14.124, 32.562], [10.727, -8.859, 35.212], [8.875, -11.81, 35.212], [7.023, -8.859, 35.212], [14.431, -8.859, 35.212], [12.579, -11.81, 35.212], [18.135, -14.762, 35.212], [16.283, -11.81, 35.212], [10.727, -10.826, 37.971], [8.875, -7.875, 37.971], [7.023, -10.826, 37.971], [14.431, -10.826, 37.971], [12.579, -13.778, 37.971], [18.135, -10.826, 37.971], [16.283, -13.778, 37.971]]}, "notes_on_the_results": {"warnings": ["The energies of rutile's (110) slabs swing between odd and even numbers of layers. The work to part is 0.58 J/m² on six layers and 0.65 on seven, and thicker slabs weren't tried under this film."], "why_null": "work_to_part_before_sides_relax_J_per_m2, work_to_part_by_PET_MAD_J_per_m2 and given_back_as_sides_relax_J_per_m2 weren't calculated for the slabs that give the work to part. Values of electron_barrier_with_HSE06_edges_eV and barrier_range_over_the_middle_atoms_eV that aren't known to be sound are left out."}, "run_times": ["search of a film's placings with PET-MAD (100 atoms): 57 s on 16 vCPUs (AMD EPYC).", "r²SCAN+rVV10 relaxation of a slab, 5 runs (28 to 100 atoms): 27 to 262 s each on 16 vCPUs (AMD EPYC, Intel Xeon).", "r²SCAN+rVV10 relaxation of a joined cell, 2 runs (172 to 196 atoms): 261 to 353 s each on 32 vCPUs (AMD EPYC, Intel Xeon).", "r²SCAN+rVV10 relaxation of a bare slab, 4 runs (144 to 168 atoms): 102 to 1,292 s each on 16 vCPUs (AMD EPYC, Intel Xeon).", "r²SCAN+rVV10 relaxation of a bare film in the DFT code, 4 runs (28 atoms): 27 to 93 s each on 16 vCPUs (AMD EPYC, Intel Xeon)."]}